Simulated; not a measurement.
{"formula": "AgGa5Al6", "space_group": "C2/m", "property": "orbital make-up of the electronic states", "method": {"name": "r²SCAN, with Löwdin's projections of the states", "program": "our DFT code", "known_error": "In our tests on 61 crystals, our DFT code and VASP agreed within 0.05 eV on a centre and 1 point on a share nine times in ten, but another choice of orbitals often changes a share by 10 to 60% of itself, and typically moves a centre by 0.1 eV, or by 0.3 for an early metal's d and 0.7 for a metal's p."}, "notes": ["Our DFT code projects the states on free atoms' orbitals, made orthogonal by Löwdin's method, and our own script averages over energy, so counts and shares are approximate.", "A shell's centre is the mean energy of the middle 80% of its filled states, over all its element's atoms, and its marks are the means around their 10% and 90% points. Its count includes its share of the bonds, so a formally empty shell has one too.", "Energies are from the Fermi level, and states are counted down to −12 eV, or −17 for Ga 4s, Ga 4p and Al 3p. A shell may have gaps between its marks, so its centre is a mean and needn't be a level. Weight in a distant band can pull a mark far out, and the centre too.", "Densities of states are of both spins, and are converged to about 5%, except beside narrow peaks and in dips. Those at the Fermi level are averaged over about 0.1 eV, so beside a steep edge they take in its tail.", "The rest of the states lies in shells that aren't named, such as most elements' outer s, or in no orbital, as between the atoms. Most metals' empty p shells aren't projected on, so their neighbours' counts and shares take in part of that weight."], "values": {"filled_shells": {"Ag 4d": {"electrons_per_atom": 9.7, "centre_eV": -5.91, "lower_mark_eV": -6.9, "upper_mark_eV": -4.3}, "Ga 4s": {"electrons_per_atom": 1.2, "centre_eV": -5.69, "lower_mark_eV": -10.5, "upper_mark_eV": -1.0}, "Ga 4p": {"electrons_per_atom": 2.0, "centre_eV": -4.49, "lower_mark_eV": -9.3, "upper_mark_eV": -0.8}, "Al 3p": {"electrons_per_atom": 2.0, "centre_eV": -4.77, "lower_mark_eV": -9.5, "upper_mark_eV": -1.0}}, "states_at_the_fermi_level_per_eV_per_atom": 0.35, "mean_states_per_eV_per_atom_in_ranges_from_the_fermi_level": {"−1.5 to 0 eV": 0.33, "−0.3 to 0 eV": 0.35, "0 to 0.3 eV": 0.35, "0 to 1.5 eV": 0.38}, "shares_at_the_fermi_level_percent": {"Al 3p": 30, "Ga 4p": 28, "Ga 4s": 15, "Ag 4d": 2, "the rest": 26}, "states_at_the_fermi_level_per_eV_per_atom_of_its_element": {"Ag 4d": 0.08, "Ga 4s": 0.12, "Ga 4p": 0.23, "Al 3p": 0.21}}, "structure": {"cell": {"a": 9.266, "b": 8.723, "c": 4.993, "beta": 100.35}, "sites": [["Ag", "2a", 0, 0, 0], ["Ga", "2d", 0, 0.5, 0.5], ["Ga", "4g", 0, 0.3317, 0], ["Ga", "4h", 0, 0.1653, 0.5], ["Al", "4i", 0.2522, 0, 0.7571], ["Al", "8j", 0.25, 0.1657, 0.2544]], "relaxed_in": "r²SCAN", "starting_structure": "a calculated one from the Alexandria database"}, "ground_state": {"method": "r²SCAN", "program": "our DFT code", "energy_above_hull_meV_per_atom": 90, "magnetic_order": "none"}, "notes_on_the_results": {"notes": ["Within 1.5 eV of the Fermi level the density of states, per eV and atom and averaged over about 0.1 eV, is highest (0.40) at +0.85 eV. Within 1.5 eV of the Fermi level it is lowest (0.29) at the lower end of that range."]}, "run_times": {"this_property": ["Our DFT code, r²SCAN single point with density of states (12 atoms, 252 k-points, 1,694-point k-mesh for the density of states): 31 s on 16 vCPUs (AMD EPYC)."]}}